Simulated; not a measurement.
{"formula": "La3Zn2In3", "space_group": "Immm", "property": "plasma frequency and Fermi velocity", "method": {"name": "r²SCAN", "program": "The DFT code and BoltzTraP2 26.3.1", "known_error": "In our tests on 28 metals, its plasma frequencies missed the measured ones by 13% in the median and were mostly too high, most of all in the magnets Fe and FeSn, at 1.7 and 2.6 times the measured."}, "notes": ["BoltzTraP2 interpolated the bands from 484 irreducible k-points. The sums over the Fermi surface are at 300 K, without spin–orbit coupling. The plasma frequency is Drude's, unscreened. All electrons are taken to have one mean free path λ, which isn't calculated. Correlations that make electrons heavier are left out."], "structure": {"cell": {"a": 4.717, "b": 5.113, "c": 17.443}, "sites": [["La", "2a", 0, 0, 0], ["La", "4j", 0.5, 0, 0.3504], ["Zn", "4i", 0, 0, 0.2401], ["In", "2c", 0.5, 0.5, 0], ["In", "4j", 0.5, 0, 0.1462]], "relaxed_in": "r²SCAN", "starting_structure": "a calculated one from the Alexandria database"}, "values": {"plasma_frequency_eV": 3.11, "rms_fermi_velocity_1e5_m_per_s": 4.55, "resistivity_times_mean_free_path_1e-16_ohm_m2": 25.3, "lowest_plasma_frequency_eV": 2.33, "highest_plasma_frequency_eV": 3.74, "resistivity_times_mean_free_path_along_best_axis_1e-16_ohm_m2": 19.2, "resistivity_times_mean_free_path_along_worst_axis_1e-16_ohm_m2": 40.8}, "ground_state": {"method": "r²SCAN", "program": "dft", "energy_above_hull_meV_per_atom": 80, "magnetic_order": "none"}, "notes_on_the_results": {"notes": ["The plasma frequency is 3.74 eV along b, 3.11 along a and 2.33 along c, with a root mean square of 3.11. On their own k-mesh, these sums have 0.47 states per eV and atom at the Fermi level.", "The resistivity times λ is 19.2 × 10⁻¹⁶ Ω m² along b, 23.8 along a and 40.8 along c, with a harmonic mean of 25.3."]}, "run_times": {"this_property": ["r²SCAN single point with band energies (8 atoms, 240 k-points, bands at 73 k-points): 21 s on 4 vCPUs (Intel Xeon).", "r²SCAN single point with band energies, 4 runs (8 atoms, 240 k-points): from 9 s (bands at 484 k-points) to 28 s (bands at 320 k-points) on 16 vCPUs, summing to 71 s.", "BoltzTraP2, band interpolation and Boltzmann transport, 3 runs (8 atoms, 6 bands): from 3 s (73 irreducible k-points) to 5 s (484 irreducible k-points) on 4 vCPUs (Intel Xeon), summing to 12 s.", "Together these used 21 vCPU-minutes."]}}